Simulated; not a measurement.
{"formula": "Ca4In2Sn5", "space_group": "P2/m", "property": "Mössbauer parameters", "of": {"nucleus": "119Sn"}, "method": {"name": "r²SCAN", "program": "dft", "known_error": "In our tests its isomer shifts missed 27 measured ones by 0.12 mm/s on average, and its splittings were typically a quarter off, and too large for tin(II)."}, "notes": ["The parameters are for atoms at rest. Velocities are for the γ ray of 23.87 keV. The splitting has the sign of eQVzz, for the excited level's tabulated quadrupole moment Q of −132 mb (Stone, IAEA, INDC(NDS)-0833, 2021). A site's number counts its element's sites in the structure's order.", "The isomer shift is against CaSnO₃ or SnO₂, from the density at the nucleus by a straight line that is fitted to the measured shifts of 27 sites. How well it ranks similar crystals hasn't been tested.", "Spin–orbit coupling is left out, which can move the gradients at and beside In and Sn. In our tests it moved some heavy elements' by next to nothing, and Bi's in Bi₂Se₃ by over half.", "Where the asymmetry is near 1, the signs and Vzz's axis say little."], "caution": "The crystal's structure or ground state is in some doubt; see the notes after the results.", "values": {"sites": {"Sn1": {"isomer_shift_mm_per_s": 2.4, "quadrupole_splitting_mm_per_s": 1.44, "Vzz_1e21_V_per_m2": -15.5, "asymmetry": 0.89, "Vzz_axis": "at 69° to its shortest bond (to Sn)"}, "Sn2": {"isomer_shift_mm_per_s": 2.25, "quadrupole_splitting_mm_per_s": 1.33, "Vzz_1e21_V_per_m2": -16.0, "asymmetry": 0.12, "Vzz_axis": "at 73° to its shortest bond (to In)"}, "Sn3": {"isomer_shift_mm_per_s": 2.25, "quadrupole_splitting_mm_per_s": 1.44, "Vzz_1e21_V_per_m2": -17.3, "asymmetry": 0.13, "Vzz_axis": "at 69° to its shortest bond (to In)"}}, "mean_isomer_shift_mm_per_s": 2.28}, "structure": {"cell": {"a": 8.264, "b": 3.449, "c": 10.511, "beta": 86.05}, "sites": [["Ca", "2m", 0.2106, 0, 0.4309], ["Ca", "2m", 0.3208, 0, 0.8963], ["In", "2n", 0.4383, 0.5, 0.6332], ["Sn", "1b", 0, 0.5, 0], ["Sn", "2n", 0.078, 0.5, 0.7004], ["Sn", "2n", 0.3153, 0.5, 0.1669]], "relaxed_in": "r²SCAN", "starting_structure": "a calculated one from the Alexandria database"}, "ground_state": {"method": "r²SCAN", "program": "dft", "energy_above_hull_meV_per_atom": 99, "magnetic_order": "none"}, "notes_on_the_results": {"notes": ["At Sn1, a coarser mesh of k-points changes the quadrupole splitting by 0.07 mm/s.", "By Löwdin's projections, Sn1's valence shell holds 1.53 s and 2.63 p electrons, of which the p orbital along the axis of Vzz holds 1.01 electrons, and the two across it 0.81 each on average; Sn2's valence shell holds 1.48 s and 2.79 p electrons, of which the p orbital along the axis of Vzz holds 1.09 electrons, and the two across it 0.85 each on average; Sn3's valence shell holds 1.49 s and 2.81 p electrons, of which the p orbital along the axis of Vzz holds 1.11 electrons, and the two across it 0.85 each on average. These counts move charge from anions to cations, so they compare only between sites with like neighbours, and to about 0.03 electron. In our tests such counts followed large changes of a gradient, but not always those of about 10%. In a few test crystals an s electron was worth about +3.6 mm/s of shift, and a p electron −0.4.", "The remaining notes are on the crystal's structure and ground state.", "The crystal's relaxation moved far from the starting structure.", "Started from a learned potential's guess instead, DFT relaxes the crystal into another form, with space group P2/m and 29.69 Å³ per atom, which is 14 meV per atom lower, and which the energy above the hull doesn't count."]}, "run_times": {"this_property": ["r²SCAN single point with electric field gradients, 2 runs (11 atoms): 7 s (280 k-points) and 16 s (630 k-points) on 16 vCPUs (AMD EPYC).", "r²SCAN single point (11 atoms, 280 k-points): 24 s on 16 vCPUs (Intel Xeon).", "Together these used 13 vCPU-minutes."]}}